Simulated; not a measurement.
{"formula": "MgTe", "space_group": "P6_3/m", "property": "band gap", "method": {"name": "HSE06, without phonons or spin–orbit coupling, but for the values that name the coupling", "program": "dft", "known_error": "In our tests on 150 semiconductors to which it gave 1 to 4 eV, HSE06 missed the measured gap by 0.3 eV on average, and was up to about 1 eV too narrow in ionic ones."}, "notes": ["The change that spin–orbit coupling makes to the gap is from HSE06 made self-consistent with it.", "In our tests on 16 gaps under 4 eV, HSE06 with the coupling was 0.2 eV narrower than measured on average, and it can be 1 eV narrower in an ionic crystal."], "caution": "The crystal's structure or ground state is in some doubt; see the notes after the results.", "values": {"band_gap_eV": 3.49, "gap_type": "direct", "valence_top_at": "Γ", "conduction_bottom_at": "Γ", "least_direct_gap_eV": 3.49, "band_gap_with_spin_orbit_eV": 3.27, "least_direct_gap_with_spin_orbit_eV": 3.27}, "measured": ["Measured on MgTe (phase not stated): band gap 3.49 eV.", "Measured on MgTe (F-43m): band gap 3.6 eV.", "Measured on MgTe (F-43m): band gap 3.5 eV (quoted in the Experimental column of Table 1).", "Measured on MgTe (F-43m): band gap 3.67 eV (2 K).", "Measured on MgTe (zincblende, F-43m): band gap 3.4 eV (direct, low temperature)."], "structure": {"cell": {"a": 10.948, "c": 4.629}, "sites": [["Mg", "6h", 0.0685, 0.4217, 0.25], ["Te", "6h", 0.0918, 0.6903, 0.25]], "relaxed_in": "r²SCAN+rVV10", "starting_structure": "a calculated one from the Alexandria database"}, "ground_state": {"method": "r²SCAN+rVV10", "program": "dft", "energy_above_hull_meV_per_atom": 101, "band_gap_eV": 3.22, "band_gap_with_spin_orbit_eV": 3.03, "magnetic_order": "none"}, "notes_on_the_results": {"notes": ["The remaining notes are on the crystal's structure and ground state.", "The crystal lies 101 meV per atom above another structure of this formula, a measured one (COD 1538744) in space group P6_3mc."]}, "run_times": {"this_property": ["HSE06 single point with band energies (12 atoms, 16 k-points, bands at 2 k-points): 14 s on 16 vCPUs (AMD EPYC).", "HSE06 single point (12 atoms, 16 k-points): 10 s on 16 vCPUs (Intel Xeon).", "HSE06+SOC single point (12 atoms, 16 k-points): 69 s on 16 vCPUs (AMD EPYC).", "Together these used 25 vCPU-minutes."]}}